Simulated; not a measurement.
{"formula": "LiNb3O8", "space_group": "P2_1/c", "property": "Seebeck coefficient against doping and temperature", "of": {"carriers": "holes"}, "method": {"name": "Boltzmann equation at a constant relaxation time, on HSE06's bands with spin–orbit coupling, as our own script fitted them to its levels and r²SCAN's", "program": "The DFT code and BoltzTraP2 26.3.1", "known_error": "In our only tests with gaps over 1 eV in r²SCAN, on three oxides and TiCoSb, whose gaps reach 2.2 eV, it fell short of all 14 measured coefficients, typically by a third. Our checks add no k-points between the lines that a note describes, so a value can occasionally be off by several times what they show, above all where many bands cross near an edge, as in a supercell."}, "notes": ["Each mass is that of one parabolic band with as many holes and the same conductivity or Seebeck coefficient.", "The values without an axis are for grains of all orientations side by side. In so low a symmetry the axes are the conductivity's principal ones, which are found anew at each doping and temperature.", "While one sign of carrier conducts, the coefficient depends on how the relaxation time changes with energy, and not on its length. The second set of values has scattering in proportion to the density of states, which in doped crystals missed measurements by more, nearly always falling short, and sometimes had the wrong sign.", "The highest power factor is sought among the dopings of 10¹⁷ to 10²¹ per cm³ that give the coefficient the carriers' own sign, and leave the Fermi level within 0.5 eV of the gap.", "Doping only moves the Fermi level in the static crystal's bands, which is crude at 10²¹ per cm³. Phonon drag and polarons are left out, and whether the crystal can be so doped or so heated isn't calculated.", "The remaining notes are on the crystal's structure and ground state.", "In a wide-gap oxide of Ti, V, Nb, Ta, Mo or W, the gap in r²SCAN is typically 0 to 15% below the measured edge of absorption, by our tests."], "structure": {"cell": {"a": 7.492, "b": 5.025, "c": 15.329, "beta": 107.31}, "sites": [["Li", "4e", 0.2393, 0.2425, 0.0793], ["Nb", "4e", 0.0189, 0.7416, 0.1649], ["Nb", "4e", 0.2516, 0.7452, 0.4258], ["Nb", "4e", 0.4912, 0.2333, 0.3314], ["O", "4e", 0.0003, 0.0625, 0.0986], ["O", "4e", 0.0851, 0.584, 0.7837], ["O", "4e", 0.1479, 0.0667, 0.451], ["O", "4e", 0.2364, 0.5973, 0.155], ["O", "4e", 0.279, 0.0813, 0.8451], ["O", "4e", 0.3527, 0.6031, 0.5395], ["O", "4e", 0.4143, 0.0678, 0.2177], ["O", "4e", 0.4613, 0.578, 0.8994]], "relaxed_in": "r²SCAN", "starting_structure": "a measured one from the Crystallography Open Database"}, "values": {"net_doping_per_cm3": [1e+18, 1e+19, 1e+20, 1e+21], "seebeck_coefficient_microvolt_per_K": {"300 K": [680, 482, 287, 115], "600 K": [776, 577, 380, 188], "900 K": [827, 628, 430, 235]}, "seebeck_coefficient_with_scattering_by_density_of_states_microvolt_per_K": {"300 K": [611, 413, 217, 36], "600 K": [712, 513, 315, 123], "900 K": [769, 571, 373, 178]}, "seebeck_coefficient_by_axis_microvolt_per_K": {"best conducting": {"300 K": [665, 467, 272, null], "600 K": [null, null, null, null], "900 K": [null, null, null, null]}, "second": {"300 K": [685, 487, 292, 118], "600 K": [774, 576, 378, 185], "900 K": [822, 624, 425, 230]}, "third": {"300 K": [735, 537, 342, 163], "600 K": [815, 617, 419, 223], "900 K": [860, 662, 464, 267]}}, "conductivity_over_relaxation_time_1e18_per_ohm_m_s": {"300 K": [0.006, 0.06, 0.57, 4.0], "600 K": [0.0027, 0.027, 0.27, 2.3], "900 K": [null, null, null, null]}, "conductivity_over_relaxation_time_by_axis_1e18_per_ohm_m_s": {"best conducting": {"300 K": [0.0094, 0.094, 0.88, null], "600 K": [null, null, null, null], "900 K": [null, null, null, null]}, "second": {"300 K": [0.0068, 0.068, 0.65, 4.6], "600 K": [0.0031, 0.031, 0.31, 2.6], "900 K": [0.002, 0.02, 0.19, 1.7]}, "third": {"300 K": [0.0019, 0.019, 0.19, 1.7], "600 K": [0.0013, 0.013, 0.13, 1.2], "900 K": [0.00097, 0.0097, 0.096, 0.91]}}, "fermi_level_below_the_valence_band_top_eV": {"300 K": [-0.15, -0.09, -0.03, 0.05], "600 K": [-0.37, -0.25, -0.13, -0.01], "900 K": [-0.62, -0.44, -0.26, -0.07]}, "conductivity_mass_in_electron_masses": {"300 K": [4.7, 4.7, 4.9, 7.1], "600 K": [10, 10, 10, 12], "900 K": [null, null, null, null]}, "seebeck_mass_in_electron_masses": {"300 K": [4.2, 4.2, 4.3, 4.3], "600 K": [4.4, 4.4, 4.4, 4.3], "900 K": [4.4, 4.4, 4.4, 4.3]}, "highest_power_factor_over_relaxation_time_1e10_W_per_m_K2_s": {"300 K": 6.3, "600 K": 8.0, "900 K": null}, "doping_at_that_power_factor_per_cm3": {"300 K": 4e+20, "600 K": 1e+21, "900 K": null}, "seebeck_coefficient_at_that_power_factor_microvolt_per_K": {"300 K": 179, "600 K": 191, "900 K": null}, "gap_of_these_bands_eV": 4.63}, "ground_state": {"method": "r²SCAN", "program": "dft", "energy_above_hull_meV_per_atom": 0, "magnetic_order": "none"}, "notes_on_the_results": {"notes": ["The bands are r²SCAN's, corrected by a fit to HSE06's own levels at 35 k-points. Near the edges the fit misses a point that is left out of it by about 4 meV, on average.", "The bands have a gap of 4.63 eV, against a gap of 3.60 eV in r²SCAN with spin–orbit coupling.", "The sums count the calculated bands' states within 1.2 eV of the band edges, with BoltzTraP2's limit on the Fermi function's argument (fd._FD_XMAX) set to 60. For the second set, our script finds the mean squared velocity at each energy in bins of 0.005 meV, on up to eight randomly shifted k-meshes.", "BoltzTraP2 interpolated the bands from 435 k-points that symmetry leaves distinct, and misses further points near the edges by about 2 meV. The crystal's lattice planes lie up to 14.6 Å apart, so each k-point near a band edge was put on a line of 16 across the zone, at right angles to those planes. As a check, the sums were repeated with lines of half as many, and with a Fourier series that is smoother from one line to the next, each time with other random shifts. That changes the given tables of Seebeck coefficients and conductivities by 5% or less, with a coefficient's size taken as at least 86 μV/K and at most 500. Any that it changes by over 5%, or doesn't give, is null, as is an axis's coefficient wherever its conductivity is. So is any mass or power factor that rests on one, or itself changes by over 10%, or whose best doping isn't settled."]}, "run_times": {"this_property": ["r²SCAN+SOC single point with band energies, 4 runs (48 atoms, 18 k-points): from 30 s (bands at 5 k-points) to 84 s (bands at 38 k-points) on 16 vCPUs (AMD EPYC), summing to 4.3 min.", "Gaussian-process model of a hybrid's correction to the bands, 3 runs: 1 to 2 s each on 4 vCPUs (Intel Xeon), summing to 4 s.", "HSE06+SOC single point with band energies, 5 runs (48 atoms, 8 k-points, bands at 6 k-points, light settings): 2.9 to 3.5 min each on 32 vCPUs (AMD EPYC), summing to 16 min.", "r²SCAN+SOC single point with band energies, 10 runs (48 atoms, 18 k-points): from 60 s (bands at 37 k-points) to 5.2 min (bands at 38 k-points) on 16 vCPUs (Intel Xeon), summing to 29 min.", "BoltzTraP2, band interpolation and Boltzmann transport, 3 runs (48 atoms, 45 bands): from 53 s (223 irreducible k-points) to 82 s (435 irreducible k-points) on 4 vCPUs (AMD EPYC), summing to 3.4 min.", "Together these used 18 vCPU-hours."]}}